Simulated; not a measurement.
{"material": "amorphous Ga₀.₈Zr₀.₂O₁.₆ on GaN", "family": "amorphous insulators on GaN and silicon carbide", "design": {"channel": "GaN", "host": "Ga", "guest": "Zr", "share": 0.2, "nitrogen": 0}, "what": "one periodic stack of amorphous Ga₀.₈Zr₀.₂O₁.₆ and GaN(0001), with two interfaces", "formula": "Ga156Zr9H18N120O81", "method": "Quenched from the melt with the learned potential PET-MAD, and partly relaxed in r²SCAN with the channel's inner planes held. The barriers use this stack's line-up, HSE06 edges for the channel, and dielectric-dependent PBE0 edges for the vibrating glass. The channel is two mirrored halves, whose backs are capped with hydrogen and face each other across a gap.", "check_against_measurements": {"summary": "Barriers for holes were compared with 18 photoemission values from three groups, mostly of simple oxides on GaN. A change of insulator within one group's values was 0.63 eV off, against 1.03 eV for predicting no change, but among the metal oxides alone it was hardly better than predicting no change. Barriers for electrons failed the same check (1.6 eV off, no better than no change), and oxynitrides, the interface's own dipole and the other properties are unchecked.", "properties": {"barrier for holes": {"bar": "missed, with an error in a change of 0.63 eV, where 0.5 was allowed and predicting no change gives 1.03", "least_change_taken_as_resolved": "0.65 eV"}}, "failed": {"barrier for electrons": "an error in a change of 1.63 eV, against a bar of 0.50 and 1.60 for predicting no change"}}, "known_limit": "Against 12 measured cases on GaN and SiC, ten of this method's conduction edges were within about 0.8 eV, as often high as low. MgO's was about 3 eV too low, and that of an oxide of Al and Ti 1.5 eV too high. So a change in the barrier for electrons between insulators was no better than predicting none.", "caveats": ["By our own rule, a cell is partly crystallised if its cations' strongest Bragg peak is over half a perfect crystal's. Glassy ones have 0.15 to 0.4 of it, and some lie between.", "The hybrid's gaps of these glasses can miss those of real films by about 2 eV either way. Silica's is 9.9 eV against a measured 8.9 (Afanas'ev and Stesmans, 2000), and MgO's barriers on GaN are 2.3 eV for holes and 0.1 for electrons, against a measured 1.2 and 2.8 (Supardan and colleagues, 2019)."], "against_photoemission": "This very pair wasn't compared. In the check's Ga₂O₃ on GaN, the insulator's conduction edge over the channel's valence edge is 0.38 eV below one group's measured value, and the barrier for holes is within 0.1 eV of one group's measured value. This design may miss by another amount.", "quench_ps": 13.8, "partly_crystallised": false, "strongest_bragg_peak_of_the_cations": 0.337, "barriers_ev": {"electrons": 0.696, "holes": 1.275}, "r2scan_gap_at_one_k_point_ev": 2.324, "largest_force_left_ev_angstrom": 0.08, "structure_from_learned_potential": {"lattice_angstrom": [[9.567, 5.524, 0.0], [-9.567, 5.524, 0.0], [0.0, 0.0, 46.026]], "sites_fractional": [["Ga", 0.9993, 0.5074, 0.611], ["Ga", 0.167, 0.8526, 0.6138], ["Ga", 0.9943, 0.0034, 0.6081], ["Ga", 0.164, 0.3371, 0.6098], ["Ga", 0.3319, 0.6718, 0.6094], ["Ga", 0.3372, 0.1783, 0.6064], ["Ga", 0.4989, 0.5023, 0.608], ["Ga", 0.665, 0.8375, 0.6073], ["Ga", 0.4975, 0.0053, 0.6088], ["Ga", 0.6696, 0.3408, 0.6093], ["Ga", 0.8333, 0.6715, 0.6106], ["Ga", 0.8329, 0.1714, 0.6093], ["N", 0.1666, 0.6798, 0.5987], ["N", 0.3311, 0.0062, 0.5958], ["N", 0.1637, 0.1712, 0.5955], ["N", 0.3304, 0.5026, 0.5956], ["N", 0.4961, 0.8356, 0.5948], ["N", 0.5056, 0.3418, 0.5938], ["N", 0.6671, 0.6705, 0.5956], ["N", 0.8292, 0.0043, 0.5942], ["N", 0.6676, 0.1731, 0.5956], ["N", 0.8363, 0.5073, 0.5958], ["N", 0.9998, 0.8384, 0.5962], ["N", 0.9987, 0.34, 0.596], ["Ga", 0.1663, 0.669, 0.5545], ["Ga", 0.3322, 0.9993, 0.5533], ["Ga", 0.1658, 0.1673, 0.553], ["Ga", 0.3327, 0.5, 0.5532], ["Ga", 0.4993, 0.8333, 0.5528], ["Ga", 0.5015, 0.3346, 0.5522], ["Ga", 0.6674, 0.6671, 0.5531], ["Ga", 0.8328, 0.0007, 0.5525], ["Ga", 0.667, 0.1677, 0.5533], ["Ga", 0.834, 0.5011, 0.5535], ["Ga", 0.0005, 0.8335, 0.5537], ["Ga", 0.9995, 0.3342, 0.5535], ["N", 0.0, 0.5, 0.5393], ["N", 0.1667, 0.8333, 0.5393], ["N", 0.0, 0.0, 0.5393], ["N", 0.1667, 0.3333, 0.5393], ["N", 0.3333, 0.6667, 0.5393], ["N", 0.3333, 0.1667, 0.5393], ["N", 0.5, 0.5, 0.5393], ["N", 0.6667, 0.8333, 0.5393], ["N", 0.5, 0.0, 0.5393], ["N", 0.6667, 0.3333, 0.5393], ["N", 0.8333, 0.6667, 0.5393], ["N", 0.8333, 0.1667, 0.5393], ["Ga", 0.0, 0.5, 0.4967], ["Ga", 0.1667, 0.8333, 0.4967], ["Ga", 0.0, 0.0, 0.4967], ["Ga", 0.1667, 0.3333, 0.4967], ["Ga", 0.3333, 0.6667, 0.4967], ["Ga", 0.3333, 0.1667, 0.4967], ["Ga", 0.5, 0.5, 0.4967], ["Ga", 0.6667, 0.8333, 0.4967], ["Ga", 0.5, 0.0, 0.4967], ["Ga", 0.6667, 0.3333, 0.4967], ["Ga", 0.8333, 0.6667, 0.4967], ["Ga", 0.8333, 0.1667, 0.4967], ["N", 0.1667, 0.6667, 0.4828], ["N", 0.3333, 1.0, 0.4828], ["N", 0.1667, 0.1667, 0.4828], ["N", 0.3333, 0.5, 0.4828], ["N", 0.5, 0.8333, 0.4828], ["N", 0.5, 0.3333, 0.4828], ["N", 0.6667, 0.6667, 0.4828], ["N", 0.8333, 1.0, 0.4828], ["N", 0.6667, 0.1667, 0.4828], ["N", 0.8333, 0.5, 0.4828], ["N", 0.0, 0.8333, 0.4828], ["N", 1.0, 0.3333, 0.4828], ["Ga", 0.1667, 0.6667, 0.4403], ["Ga", 0.3333, 1.0, 0.4403], ["Ga", 0.1667, 0.1667, 0.4403], ["Ga", 0.3333, 0.5, 0.4403], ["Ga", 0.5, 0.8333, 0.4403], ["Ga", 0.5, 0.3333, 0.4403], ["Ga", 0.6667, 0.6667, 0.4403], ["Ga", 0.8333, 1.0, 0.4403], ["Ga", 0.6667, 0.1667, 0.4403], ["Ga", 0.8333, 0.5, 0.4403], ["Ga", 0.0, 0.8333, 0.4403], ["Ga", 1.0, 0.3333, 0.4403], ["N", 0.0, 0.5, 0.4264], ["N", 0.1667, 0.8333, 0.4264], ["N", 0.0, 0.0, 0.4264], ["N", 0.1667, 0.3333, 0.4264], ["N", 0.3333, 0.6667, 0.4264], ["N", 0.3333, 0.1667, 0.4264], ["N", 0.5, 0.5, 0.4264], ["N", 0.6667, 0.8333, 0.4264], ["N", 0.5, 0.0, 0.4264], ["N", 0.6667, 0.3333, 0.4264], ["N", 0.8333, 0.6667, 0.4264], ["N", 0.8333, 0.1667, 0.4264], ["Ga", 0.0, 0.5, 0.3839], ["Ga", 0.1667, 0.8333, 0.3839], ["Ga", 0.0, 0.0, 0.3839], ["Ga", 0.1667, 0.3333, 0.3839], ["Ga", 0.3333, 0.6667, 0.3839], ["Ga", 0.3333, 0.1667, 0.3839], ["Ga", 0.5, 0.5, 0.3839], ["Ga", 0.6667, 0.8333, 0.3839], ["Ga", 0.5, 0.0, 0.3839], ["Ga", 0.6667, 0.3333, 0.3839], ["Ga", 0.8333, 0.6667, 0.3839], ["Ga", 0.8333, 0.1667, 0.3839], ["N", 0.1667, 0.6667, 0.37], ["N", 0.3333, 1.0, 0.37], ["N", 0.1667, 0.1667, 0.37], ["N", 0.3333, 0.5, 0.37], ["N", 0.5, 0.8333, 0.37], ["N", 0.5, 0.3333, 0.37], ["N", 0.6667, 0.6667, 0.37], ["N", 0.8333, 1.0, 0.37], ["N", 0.6667, 0.1667, 0.37], ["N", 0.8333, 0.5, 0.37], ["N", 0.0, 0.8333, 0.37], ["N", 1.0, 0.3333, 0.37], ["H", 0.3333, 1.0, 0.3478], ["H", 0.1667, 0.1667, 0.3478], ["H", 0.3333, 0.5, 0.3478], ["H", 0.5, 0.8333, 0.3478], ["H", 0.6667, 0.6667, 0.3478], ["H", 0.6667, 0.1667, 0.3478], ["H", 0.8333, 0.5, 0.3478], ["H", 0.0, 0.8333, 0.3478], ["H", 1.0, 0.3333, 0.3478], ["Ga", 0.9997, 0.4912, 0.0018], ["Ga", 0.1671, 0.8282, 0.9991], ["Ga", 0.9996, 0.9937, 0.9994], ["Ga", 0.1734, 0.3321, 0.0001], ["Ga", 0.3397, 0.6638, 0.999], ["Ga", 0.3327, 0.1596, 0.0006], ["Ga", 0.506, 0.4934, 0.003], ["Ga", 0.6693, 0.8278, 0.0001], ["Ga", 0.5011, 0.9934, 0.9993], ["Ga", 0.6657, 0.325, 0.9995], ["Ga", 0.8342, 0.6568, 0.9979], ["Ga", 0.8379, 0.1596, 1.0], ["N", 0.1704, 0.6617, 0.0128], ["N", 0.3342, 0.9923, 0.014], ["N", 0.1664, 0.1626, 0.0133], ["N", 0.3378, 0.4978, 0.0141], ["N", 0.5027, 0.8294, 0.0138], ["N", 0.4993, 0.3237, 0.0153], ["N", 0.6725, 0.6637, 0.0139], ["N", 0.8346, 0.9935, 0.0143], ["N", 0.6699, 0.1596, 0.013], ["N", 0.8324, 0.4917, 0.0142], ["N", 0.9987, 0.826, 0.0132], ["N", 0.0041, 0.3269, 0.0143], ["Ga", 0.1678, 0.6668, 0.0558], ["Ga", 0.3336, 0.9988, 0.0562], ["Ga", 0.1665, 0.166, 0.0561], ["Ga", 0.3334, 0.5, 0.0564], ["Ga", 0.5003, 0.833, 0.0561], ["Ga", 0.5, 0.3315, 0.0569], ["Ga", 0.6685, 0.6672, 0.0563], ["Ga", 0.8337, 0.9993, 0.0563], ["Ga", 0.6672, 0.1659, 0.0558], ["Ga", 0.8326, 0.4992, 0.0563], ["Ga", 0.9994, 0.832, 0.0557], ["Ga", 0.0005, 0.3323, 0.0566], ["N", 0.0, 0.5, 0.0703], ["N", 0.1667, 0.8333, 0.0703], ["N", 0.0, 0.0, 0.0703], ["N", 0.1667, 0.3333, 0.0703], ["N", 0.3333, 0.6667, 0.0703], ["N", 0.3333, 0.1667, 0.0703], ["N", 0.5, 0.5, 0.0703], ["N", 0.6667, 0.8333, 0.0703], ["N", 0.5, 0.0, 0.0703], ["N", 0.6667, 0.3333, 0.0703], ["N", 0.8333, 0.6667, 0.0703], ["N", 0.8333, 0.1667, 0.0703], ["Ga", 0.0, 0.5, 0.1129], ["Ga", 0.1667, 0.8333, 0.1129], ["Ga", 0.0, 0.0, 0.1129], ["Ga", 0.1667, 0.3333, 0.1129], ["Ga", 0.3333, 0.6667, 0.1129], ["Ga", 0.3333, 0.1667, 0.1129], ["Ga", 0.5, 0.5, 0.1129], ["Ga", 0.6667, 0.8333, 0.1129], ["Ga", 0.5, 0.0, 0.1129], ["Ga", 0.6667, 0.3333, 0.1129], ["Ga", 0.8333, 0.6667, 0.1129], ["Ga", 0.8333, 0.1667, 0.1129], ["N", 0.1667, 0.6667, 0.1268], ["N", 0.3333, 1.0, 0.1268], ["N", 0.1667, 0.1667, 0.1268], ["N", 0.3333, 0.5, 0.1268], ["N", 0.5, 0.8333, 0.1268], ["N", 0.5, 0.3333, 0.1268], ["N", 0.6667, 0.6667, 0.1268], ["N", 0.8333, 1.0, 0.1268], ["N", 0.6667, 0.1667, 0.1268], ["N", 0.8333, 0.5, 0.1268], ["N", 0.0, 0.8333, 0.1268], ["N", 1.0, 0.3333, 0.1268], ["Ga", 0.1667, 0.6667, 0.1693], ["Ga", 0.3333, 1.0, 0.1693], ["Ga", 0.1667, 0.1667, 0.1693], ["Ga", 0.3333, 0.5, 0.1693], ["Ga", 0.5, 0.8333, 0.1693], ["Ga", 0.5, 0.3333, 0.1693], ["Ga", 0.6667, 0.6667, 0.1693], ["Ga", 0.8333, 1.0, 0.1693], ["Ga", 0.6667, 0.1667, 0.1693], ["Ga", 0.8333, 0.5, 0.1693], ["Ga", 0.0, 0.8333, 0.1693], ["Ga", 1.0, 0.3333, 0.1693], ["N", 0.0, 0.5, 0.1832], ["N", 0.1667, 0.8333, 0.1832], ["N", 0.0, 0.0, 0.1832], ["N", 0.1667, 0.3333, 0.1832], ["N", 0.3333, 0.6667, 0.1832], ["N", 0.3333, 0.1667, 0.1832], ["N", 0.5, 0.5, 0.1832], ["N", 0.6667, 0.8333, 0.1832], ["N", 0.5, 0.0, 0.1832], ["N", 0.6667, 0.3333, 0.1832], ["N", 0.8333, 0.6667, 0.1832], ["N", 0.8333, 0.1667, 0.1832], ["Ga", 0.0, 0.5, 0.2257], ["Ga", 0.1667, 0.8333, 0.2257], ["Ga", 0.0, 0.0, 0.2257], ["Ga", 0.1667, 0.3333, 0.2257], ["Ga", 0.3333, 0.6667, 0.2257], ["Ga", 0.3333, 0.1667, 0.2257], ["Ga", 0.5, 0.5, 0.2257], ["Ga", 0.6667, 0.8333, 0.2257], ["Ga", 0.5, 0.0, 0.2257], ["Ga", 0.6667, 0.3333, 0.2257], ["Ga", 0.8333, 0.6667, 0.2257], ["Ga", 0.8333, 0.1667, 0.2257], ["N", 0.1667, 0.6667, 0.2396], ["N", 0.3333, 1.0, 0.2396], ["N", 0.1667, 0.1667, 0.2396], ["N", 0.3333, 0.5, 0.2396], ["N", 0.5, 0.8333, 0.2396], ["N", 0.5, 0.3333, 0.2396], ["N", 0.6667, 0.6667, 0.2396], ["N", 0.8333, 1.0, 0.2396], ["N", 0.6667, 0.1667, 0.2396], ["N", 0.8333, 0.5, 0.2396], ["N", 0.0, 0.8333, 0.2396], ["N", 1.0, 0.3333, 0.2396], ["H", 0.3333, 1.0, 0.2618], ["H", 0.1667, 0.1667, 0.2618], ["H", 0.3333, 0.5, 0.2618], ["H", 0.5, 0.8333, 0.2618], ["H", 0.6667, 0.6667, 0.2618], ["H", 0.6667, 0.1667, 0.2618], ["H", 0.8333, 0.5, 0.2618], ["H", 0.0, 0.8333, 0.2618], ["H", 1.0, 0.3333, 0.2618], ["O", 0.1321, 0.3351, 0.6504], ["O", 0.4589, 0.6999, 0.8242], ["O", 0.4725, 0.0805, 0.749], ["O", 0.4929, 0.983, 0.9583], ["O", 0.8032, 0.3612, 0.7], ["Ga", 0.6685, 0.8706, 0.7235], ["O", 0.6496, 0.4973, 0.6953], ["O", 0.0705, 0.2579, 0.7587], ["O", 0.9707, 0.2356, 0.7069], ["O", 0.9818, 0.4543, 0.8583], ["O", 0.4775, 0.8131, 0.7415], ["Ga", 0.4065, 0.1932, 0.7346], ["O", 0.1632, 0.918, 0.6542], ["O", 0.4394, 0.2054, 0.8534], ["Ga", 0.3801, 0.5057, 0.8337], ["O", 0.7211, 0.4145, 0.8039], ["Ga", 0.6492, 0.0001, 0.6614], ["Ga", 0.6534, 0.7972, 0.8264], ["Ga", 0.4758, 0.1376, 0.9421], ["O", 0.2266, 0.7254, 0.8553], ["Ga", 0.9964, 0.1653, 0.6681], ["O", 0.1954, 0.765, 0.7458], ["O", 0.1419, 0.5913, 0.9138], ["O", 0.3166, 0.8118, 0.7939], ["O", 0.0345, 0.7976, 0.9093], ["O", 0.2518, 0.483, 0.8636], ["O", 0.549, 0.1112, 0.8071], ["O", 0.5122, 0.4841, 0.9635], ["Ga", 0.0731, 0.3619, 0.8397], ["Zr", 0.638, 0.5442, 0.735], ["O", 0.9255, 0.7151, 0.8536], ["O", 0.5509, 0.5448, 0.8519], ["Zr", 0.149, 0.98, 0.9323], ["Ga", 0.3723, 0.1837, 0.8893], ["O", 0.9275, 0.971, 0.9037], ["O", 0.8498, 0.9171, 0.703], ["Ga", 0.8616, 0.3416, 0.8874], ["O", 0.8583, 0.6559, 0.7558], ["O", 0.2536, 0.5395, 0.7614], ["Ga", 0.2606, 0.0956, 0.6719], ["O", 0.3139, 0.1224, 0.9615], ["O", 0.6802, 0.3774, 0.6487], ["O", 0.5015, 0.9519, 0.8551], ["Ga", 0.8334, 0.9866, 0.9392], ["Zr", 0.0195, 0.0673, 0.732], ["O", 0.8819, 0.1593, 0.9605], ["O", 0.689, 0.8354, 0.8656], ["O", 0.715, 0.1797, 0.8704], ["O", 0.9989, 0.4933, 0.7547], ["Zr", 0.7717, 0.1995, 0.7206], ["Ga", 0.0824, 0.4063, 0.735], ["Ga", 0.3742, 0.5048, 0.9442], ["Ga", 0.6383, 0.514, 0.8185], ["Ga", 0.0182, 0.33, 0.9445], ["O", 0.629, 0.3008, 0.9606], ["Ga", 0.8315, 0.792, 0.7746], ["O", 0.3283, 0.6413, 0.6502], ["O", 0.4295, 0.4842, 0.7393], ["O", 0.827, 0.1465, 0.65], ["Ga", 0.5213, 0.8427, 0.9387], ["O", 0.1943, 0.3671, 0.9585], ["O", 0.2165, 0.3918, 0.8122], ["Ga", 0.8904, 0.787, 0.8864], ["O", 0.1216, 0.1199, 0.6901], ["O", 0.4613, 0.4948, 0.9112], ["O", 0.6396, 0.8325, 0.6477], ["Ga", 0.1676, 0.6411, 0.7768], ["O", 0.679, 0.9819, 0.9166], ["O", 0.9948, 0.4677, 0.9619], ["O", 0.0034, 0.5114, 0.6521], ["Ga", 0.8916, 0.4278, 0.7902], ["Ga", 0.0221, 0.7288, 0.7334], ["Ga", 0.034, 0.6387, 0.8463], ["O", 0.1989, 0.157, 0.9017], ["O", 0.8242, 0.6082, 0.9587], ["Ga", 0.5569, 0.1409, 0.8457], ["O", 0.9597, 0.9793, 0.7747], ["Zr", 0.8684, 0.1185, 0.7867], ["O", 0.8059, 0.0452, 0.7452], ["O", 0.7258, 0.6606, 0.9044], ["O", 0.7357, 0.7053, 0.8084], ["Ga", 0.6042, 0.2394, 0.7796], ["O", 0.5014, 0.0065, 0.6478], ["O", 0.4994, 0.5078, 0.6487], ["O", 0.4526, 0.734, 0.9006], ["O", 0.833, 0.4637, 0.9108], ["O", 0.1371, 0.812, 0.9594], ["O", 0.5275, 0.284, 0.9128], ["Zr", 0.9643, 0.8524, 0.6784], ["O", 0.9656, 0.9999, 0.6473], ["Ga", 0.2674, 0.6323, 0.8854], ["O", 0.5686, 0.3447, 0.752], ["Ga", 0.6546, 0.9815, 0.8776], ["O", 0.7689, 0.2447, 0.7649], ["Ga", 0.3837, 0.6266, 0.7289], ["O", 0.9541, 0.6677, 0.6968], ["O", 0.0091, 0.1809, 0.851], ["Ga", 0.5024, 0.6638, 0.6634], ["Zr", 0.2933, 0.369, 0.7731], ["O", 0.3849, 0.6702, 0.9588], ["O", 0.6771, 0.8456, 0.9599], ["O", 0.9763, 0.2739, 0.9063], ["O", 0.362, 0.2283, 0.6448], ["Ga", 0.0396, 0.1543, 0.8876], ["Ga", 0.3804, 0.8135, 0.8305], ["O", 0.2082, 0.5195, 0.7057], ["Ga", 0.5238, 0.3631, 0.6678], ["O", 0.935, 0.3034, 0.8084], ["Ga", 0.1573, 0.5037, 0.6669], ["O", 0.4185, 0.2044, 0.6952], ["O", 0.0678, 0.9101, 0.7214], ["Zr", 0.6477, 0.4738, 0.9313], ["O", 0.7291, 0.9647, 0.8083], ["O", 0.5348, 0.6941, 0.7016], ["O", 0.9933, 0.9861, 0.959], ["O", 0.2533, 0.1867, 0.7511], ["O", 0.3379, 0.0252, 0.9124], ["O", 0.4638, 0.4424, 0.8004], ["Ga", 0.8381, 0.5076, 0.6739], ["O", 0.8531, 0.6812, 0.6504], ["Ga", 0.3851, 0.8955, 0.7575], ["Ga", 0.5675, 0.6517, 0.887], ["Zr", 0.0058, 0.6271, 0.9338], ["O", 0.0358, 0.5989, 0.8063], ["O", 0.6521, 0.0118, 0.7008], ["O", 0.6826, 0.743, 0.749]]}, "structure_after_r2scan": {"lattice_angstrom": [[9.567, 5.524, 0.0], [-9.567, 5.524, 0.0], [0.0, 0.0, 46.026]], "sites_fractional": [["Ga", 0.9994, 0.5078, 0.6109], ["Ga", 0.1669, 0.8533, 0.614], ["Ga", 0.994, 0.0035, 0.6083], ["Ga", 0.1641, 0.3374, 0.61], ["Ga", 0.3314, 0.6721, 0.6093], ["Ga", 0.3374, 0.1791, 0.6068], ["Ga", 0.499, 0.5034, 0.6084], ["Ga", 0.665, 0.8384, 0.6076], ["Ga", 0.4973, 0.0059, 0.6089], ["Ga", 0.6693, 0.3419, 0.6096], ["Ga", 0.8337, 0.6724, 0.6108], ["Ga", 0.8326, 0.1717, 0.6095], ["N", 0.1663, 0.68, 0.5985], ["N", 0.3311, 0.0073, 0.5959], ["N", 0.1639, 0.1717, 0.5957], ["N", 0.3304, 0.503, 0.5957], ["N", 0.4959, 0.8363, 0.5948], ["N", 0.5054, 0.3427, 0.5941], ["N", 0.6673, 0.6715, 0.5958], ["N", 0.8292, 0.005, 0.5943], ["N", 0.6677, 0.1743, 0.5958], ["N", 0.8363, 0.5077, 0.5959], ["N", 0.0, 0.8391, 0.5962], ["N", 0.9987, 0.3402, 0.5961], ["Ga", 0.1664, 0.6692, 0.5545], ["Ga", 0.3322, 0.9996, 0.5534], ["Ga", 0.1659, 0.1675, 0.5531], ["Ga", 0.3327, 0.5, 0.5532], ["Ga", 0.4992, 0.8335, 0.5529], ["Ga", 0.5016, 0.3349, 0.5524], ["Ga", 0.6675, 0.6672, 0.5533], ["Ga", 0.8327, 0.0008, 0.5526], ["Ga", 0.6672, 0.1679, 0.5534], ["Ga", 0.834, 0.5011, 0.5536], ["Ga", 0.0006, 0.8336, 0.5538], ["Ga", 0.9996, 0.3342, 0.5536], ["N", 0.0, 0.5, 0.5393], ["N", 0.1667, 0.8333, 0.5393], ["N", 0.0, 0.0, 0.5393], ["N", 0.1667, 0.3333, 0.5393], ["N", 0.3333, 0.6667, 0.5393], ["N", 0.3333, 0.1667, 0.5393], ["N", 0.5, 0.5, 0.5393], ["N", 0.6667, 0.8333, 0.5393], ["N", 0.5, 0.0, 0.5393], ["N", 0.6667, 0.3333, 0.5393], ["N", 0.8333, 0.6667, 0.5393], ["N", 0.8333, 0.1667, 0.5393], ["Ga", 0.0, 0.5, 0.4967], ["Ga", 0.1667, 0.8333, 0.4967], ["Ga", 0.0, 0.0, 0.4967], ["Ga", 0.1667, 0.3333, 0.4967], ["Ga", 0.3333, 0.6667, 0.4967], ["Ga", 0.3333, 0.1667, 0.4967], ["Ga", 0.5, 0.5, 0.4967], ["Ga", 0.6667, 0.8333, 0.4967], ["Ga", 0.5, 0.0, 0.4967], ["Ga", 0.6667, 0.3333, 0.4967], ["Ga", 0.8333, 0.6667, 0.4967], ["Ga", 0.8333, 0.1667, 0.4967], ["N", 0.1667, 0.6667, 0.4828], ["N", 0.3333, 1.0, 0.4828], ["N", 0.1667, 0.1667, 0.4828], ["N", 0.3333, 0.5, 0.4828], ["N", 0.5, 0.8333, 0.4828], ["N", 0.5, 0.3333, 0.4828], ["N", 0.6667, 0.6667, 0.4828], ["N", 0.8333, 1.0, 0.4828], ["N", 0.6667, 0.1667, 0.4828], ["N", 0.8333, 0.5, 0.4828], ["N", 0.0, 0.8333, 0.4828], ["N", 1.0, 0.3333, 0.4828], ["Ga", 0.1667, 0.6667, 0.4403], ["Ga", 0.3333, 1.0, 0.4403], ["Ga", 0.1667, 0.1667, 0.4403], ["Ga", 0.3333, 0.5, 0.4403], ["Ga", 0.5, 0.8333, 0.4403], ["Ga", 0.5, 0.3333, 0.4403], ["Ga", 0.6667, 0.6667, 0.4403], ["Ga", 0.8333, 1.0, 0.4403], ["Ga", 0.6667, 0.1667, 0.4403], ["Ga", 0.8333, 0.5, 0.4403], ["Ga", 0.0, 0.8333, 0.4403], ["Ga", 1.0, 0.3333, 0.4403], ["N", 0.0, 0.5, 0.4264], ["N", 0.1667, 0.8333, 0.4264], ["N", 0.0, 0.0, 0.4264], ["N", 0.1667, 0.3333, 0.4264], ["N", 0.3333, 0.6667, 0.4264], ["N", 0.3333, 0.1667, 0.4264], ["N", 0.5, 0.5, 0.4264], ["N", 0.6667, 0.8333, 0.4264], ["N", 0.5, 0.0, 0.4264], ["N", 0.6667, 0.3333, 0.4264], ["N", 0.8333, 0.6667, 0.4264], ["N", 0.8333, 0.1667, 0.4264], ["Ga", 0.0, 0.5, 0.3839], ["Ga", 0.1667, 0.8333, 0.3839], ["Ga", 0.0, 0.0, 0.3839], ["Ga", 0.1667, 0.3333, 0.3839], ["Ga", 0.3333, 0.6667, 0.3839], ["Ga", 0.3333, 0.1667, 0.3839], ["Ga", 0.5, 0.5, 0.3839], ["Ga", 0.6667, 0.8333, 0.3839], ["Ga", 0.5, 0.0, 0.3839], ["Ga", 0.6667, 0.3333, 0.3839], ["Ga", 0.8333, 0.6667, 0.3839], ["Ga", 0.8333, 0.1667, 0.3839], ["N", 0.1667, 0.6667, 0.37], ["N", 0.3333, 1.0, 0.37], ["N", 0.1667, 0.1667, 0.37], ["N", 0.3333, 0.5, 0.37], ["N", 0.5, 0.8333, 0.37], ["N", 0.5, 0.3333, 0.37], ["N", 0.6667, 0.6667, 0.37], ["N", 0.8333, 1.0, 0.37], ["N", 0.6667, 0.1667, 0.37], ["N", 0.8333, 0.5, 0.37], ["N", 0.0, 0.8333, 0.37], ["N", 1.0, 0.3333, 0.37], ["H", 0.3333, 1.0, 0.3478], ["H", 0.1667, 0.1667, 0.3478], ["H", 0.3333, 0.5, 0.3478], ["H", 0.5, 0.8333, 0.3478], ["H", 0.6667, 0.6667, 0.3478], ["H", 0.6667, 0.1667, 0.3478], ["H", 0.8333, 0.5, 0.3478], ["H", 0.0, 0.8333, 0.3478], ["H", 1.0, 0.3333, 0.3478], ["Ga", 0.9995, 0.4912, 0.002], ["Ga", 0.1667, 0.8278, 0.9992], ["Ga", 0.0, 0.994, 0.9995], ["Ga", 0.1732, 0.3322, 0.0002], ["Ga", 0.3401, 0.6639, 0.9992], ["Ga", 0.3328, 0.1594, 0.0006], ["Ga", 0.5059, 0.4933, 0.003], ["Ga", 0.6697, 0.8283, 0.0003], ["Ga", 0.501, 0.9932, 0.9994], ["Ga", 0.6658, 0.3249, 0.9996], ["Ga", 0.8339, 0.6564, 0.998], ["Ga", 0.838, 0.1599, 0.0001], ["N", 0.1706, 0.6616, 0.0128], ["N", 0.3341, 0.992, 0.014], ["N", 0.1668, 0.1629, 0.0134], ["N", 0.3379, 0.4977, 0.0142], ["N", 0.5031, 0.8295, 0.0139], ["N", 0.4994, 0.3237, 0.0153], ["N", 0.6725, 0.6636, 0.0139], ["N", 0.8354, 0.9941, 0.0144], ["N", 0.67, 0.1595, 0.0131], ["N", 0.8325, 0.4916, 0.0143], ["N", 0.9987, 0.8261, 0.0132], ["N", 0.0042, 0.3269, 0.0144], ["Ga", 0.1678, 0.6668, 0.0558], ["Ga", 0.3334, 0.9987, 0.0562], ["Ga", 0.1665, 0.1662, 0.0561], ["Ga", 0.3335, 0.5, 0.0565], ["Ga", 0.5004, 0.8332, 0.0562], ["Ga", 0.4999, 0.3315, 0.0569], ["Ga", 0.6686, 0.6672, 0.0563], ["Ga", 0.8338, 0.9994, 0.0564], ["Ga", 0.6671, 0.1658, 0.0558], ["Ga", 0.8325, 0.4992, 0.0563], ["Ga", 0.9993, 0.832, 0.0557], ["Ga", 0.0005, 0.3321, 0.0566], ["N", 0.0, 0.5, 0.0703], ["N", 0.1667, 0.8333, 0.0703], ["N", 0.0, 0.0, 0.0703], ["N", 0.1667, 0.3333, 0.0703], ["N", 0.3333, 0.6667, 0.0703], ["N", 0.3333, 0.1667, 0.0703], ["N", 0.5, 0.5, 0.0703], ["N", 0.6667, 0.8333, 0.0703], ["N", 0.5, 0.0, 0.0703], ["N", 0.6667, 0.3333, 0.0703], ["N", 0.8333, 0.6667, 0.0703], ["N", 0.8333, 0.1667, 0.0703], ["Ga", 0.0, 0.5, 0.1129], ["Ga", 0.1667, 0.8333, 0.1129], ["Ga", 0.0, 0.0, 0.1129], ["Ga", 0.1667, 0.3333, 0.1129], ["Ga", 0.3333, 0.6667, 0.1129], ["Ga", 0.3333, 0.1667, 0.1129], ["Ga", 0.5, 0.5, 0.1129], ["Ga", 0.6667, 0.8333, 0.1129], ["Ga", 0.5, 0.0, 0.1129], ["Ga", 0.6667, 0.3333, 0.1129], ["Ga", 0.8333, 0.6667, 0.1129], ["Ga", 0.8333, 0.1667, 0.1129], ["N", 0.1667, 0.6667, 0.1268], ["N", 0.3333, 1.0, 0.1268], ["N", 0.1667, 0.1667, 0.1268], ["N", 0.3333, 0.5, 0.1268], ["N", 0.5, 0.8333, 0.1268], ["N", 0.5, 0.3333, 0.1268], ["N", 0.6667, 0.6667, 0.1268], ["N", 0.8333, 1.0, 0.1268], ["N", 0.6667, 0.1667, 0.1268], ["N", 0.8333, 0.5, 0.1268], ["N", 0.0, 0.8333, 0.1268], ["N", 1.0, 0.3333, 0.1268], ["Ga", 0.1667, 0.6667, 0.1693], ["Ga", 0.3333, 1.0, 0.1693], ["Ga", 0.1667, 0.1667, 0.1693], ["Ga", 0.3333, 0.5, 0.1693], ["Ga", 0.5, 0.8333, 0.1693], ["Ga", 0.5, 0.3333, 0.1693], ["Ga", 0.6667, 0.6667, 0.1693], ["Ga", 0.8333, 1.0, 0.1693], ["Ga", 0.6667, 0.1667, 0.1693], ["Ga", 0.8333, 0.5, 0.1693], ["Ga", 0.0, 0.8333, 0.1693], ["Ga", 1.0, 0.3333, 0.1693], ["N", 0.0, 0.5, 0.1832], ["N", 0.1667, 0.8333, 0.1832], ["N", 0.0, 0.0, 0.1832], ["N", 0.1667, 0.3333, 0.1832], ["N", 0.3333, 0.6667, 0.1832], ["N", 0.3333, 0.1667, 0.1832], ["N", 0.5, 0.5, 0.1832], ["N", 0.6667, 0.8333, 0.1832], ["N", 0.5, 0.0, 0.1832], ["N", 0.6667, 0.3333, 0.1832], ["N", 0.8333, 0.6667, 0.1832], ["N", 0.8333, 0.1667, 0.1832], ["Ga", 0.0, 0.5, 0.2257], ["Ga", 0.1667, 0.8333, 0.2257], ["Ga", 0.0, 0.0, 0.2257], ["Ga", 0.1667, 0.3333, 0.2257], ["Ga", 0.3333, 0.6667, 0.2257], ["Ga", 0.3333, 0.1667, 0.2257], ["Ga", 0.5, 0.5, 0.2257], ["Ga", 0.6667, 0.8333, 0.2257], ["Ga", 0.5, 0.0, 0.2257], ["Ga", 0.6667, 0.3333, 0.2257], ["Ga", 0.8333, 0.6667, 0.2257], ["Ga", 0.8333, 0.1667, 0.2257], ["N", 0.1667, 0.6667, 0.2396], ["N", 0.3333, 1.0, 0.2396], ["N", 0.1667, 0.1667, 0.2396], ["N", 0.3333, 0.5, 0.2396], ["N", 0.5, 0.8333, 0.2396], ["N", 0.5, 0.3333, 0.2396], ["N", 0.6667, 0.6667, 0.2396], ["N", 0.8333, 1.0, 0.2396], ["N", 0.6667, 0.1667, 0.2396], ["N", 0.8333, 0.5, 0.2396], ["N", 0.0, 0.8333, 0.2396], ["N", 1.0, 0.3333, 0.2396], ["H", 0.3333, 1.0, 0.2618], ["H", 0.1667, 0.1667, 0.2618], ["H", 0.3333, 0.5, 0.2618], ["H", 0.5, 0.8333, 0.2618], ["H", 0.6667, 0.6667, 0.2618], ["H", 0.6667, 0.1667, 0.2618], ["H", 0.8333, 0.5, 0.2618], ["H", 0.0, 0.8333, 0.2618], ["H", 1.0, 0.3333, 0.2618], ["O", 0.1313, 0.3345, 0.6506], ["O", 0.455, 0.698, 0.8254], ["O", 0.4593, 0.0787, 0.7513], ["O", 0.4915, 0.9815, 0.9585], ["O", 0.8009, 0.3632, 0.6996], ["Ga", 0.6654, 0.8742, 0.7239], ["O", 0.6392, 0.4972, 0.6966], ["O", 0.0645, 0.2593, 0.7592], ["O", 0.9705, 0.2369, 0.7068], ["O", 0.9775, 0.4522, 0.8588], ["O", 0.4759, 0.8163, 0.7434], ["Ga", 0.4, 0.1932, 0.7354], ["O", 0.1623, 0.9186, 0.6544], ["O", 0.4392, 0.2036, 0.8536], ["Ga", 0.3744, 0.5031, 0.8342], ["O", 0.7137, 0.4105, 0.8044], ["Ga", 0.6475, 0.0013, 0.6619], ["Ga", 0.6497, 0.7944, 0.8267], ["Ga", 0.4744, 0.1353, 0.9421], ["O", 0.2216, 0.722, 0.8562], ["Ga", 0.9948, 0.1643, 0.6685], ["O", 0.1902, 0.7656, 0.7471], ["O", 0.1379, 0.5862, 0.9144], ["O", 0.3104, 0.8088, 0.7953], ["O", 0.0298, 0.7959, 0.9096], ["O", 0.2469, 0.4788, 0.8643], ["O", 0.5481, 0.1067, 0.8078], ["O", 0.5105, 0.4836, 0.9635], ["Ga", 0.0669, 0.3602, 0.8397], ["Zr", 0.6359, 0.5429, 0.7365], ["O", 0.9202, 0.7126, 0.8542], ["O", 0.5467, 0.542, 0.8523], ["Zr", 0.1471, 0.9779, 0.9325], ["Ga", 0.3695, 0.1808, 0.8894], ["O", 0.9237, 0.9701, 0.9039], ["O", 0.8479, 0.9224, 0.7026], ["Ga", 0.8588, 0.339, 0.888], ["O", 0.8543, 0.6548, 0.7565], ["O", 0.2481, 0.5406, 0.7615], ["Ga", 0.261, 0.0957, 0.6723], ["O", 0.3128, 0.121, 0.9615], ["O", 0.6794, 0.3816, 0.649], ["O", 0.4986, 0.949, 0.8562], ["Ga", 0.8329, 0.9885, 0.9394], ["Zr", 0.0166, 0.0689, 0.7324], ["O", 0.8815, 0.1603, 0.9605], ["O", 0.688, 0.8327, 0.8659], ["O", 0.7145, 0.177, 0.8707], ["O", 0.9928, 0.4925, 0.7548], ["Zr", 0.7729, 0.203, 0.7205], ["Ga", 0.0817, 0.41, 0.7355], ["Ga", 0.3723, 0.504, 0.9442], ["Ga", 0.6315, 0.5097, 0.8189], ["Ga", 0.0178, 0.3317, 0.9445], ["O", 0.6272, 0.2991, 0.9608], ["Ga", 0.8275, 0.7924, 0.7748], ["O", 0.3255, 0.6405, 0.65], ["O", 0.4286, 0.4906, 0.7405], ["O", 0.8258, 0.1466, 0.6502], ["Ga", 0.5212, 0.8419, 0.9389], ["O", 0.1928, 0.3681, 0.9587], ["O", 0.2098, 0.397, 0.8119], ["Ga", 0.8856, 0.7865, 0.8868], ["O", 0.1191, 0.1166, 0.6902], ["O", 0.4568, 0.4904, 0.9113], ["O", 0.6371, 0.8337, 0.6478], ["Ga", 0.1614, 0.64, 0.7779], ["O", 0.6769, 0.981, 0.9168], ["O", 0.9913, 0.4667, 0.9622], ["O", 0.004, 0.5122, 0.6521], ["Ga", 0.8841, 0.4251, 0.7902], ["Ga", 0.0175, 0.7277, 0.734], ["Ga", 0.0289, 0.6365, 0.8468], ["O", 0.1951, 0.1527, 0.9014], ["O", 0.8216, 0.6058, 0.9589], ["Ga", 0.5559, 0.1378, 0.8463], ["O", 0.9556, 0.9794, 0.7746], ["Zr", 0.8628, 0.1173, 0.787], ["O", 0.8023, 0.0466, 0.7452], ["O", 0.7221, 0.6586, 0.905], ["O", 0.7268, 0.7, 0.8078], ["Ga", 0.5961, 0.2339, 0.7802], ["O", 0.501, 0.0093, 0.6479], ["O", 0.4985, 0.5098, 0.649], ["O", 0.4498, 0.7303, 0.901], ["O", 0.8296, 0.4608, 0.9111], ["O", 0.1344, 0.8097, 0.9595], ["O", 0.5243, 0.2813, 0.913], ["Zr", 0.9634, 0.8543, 0.6789], ["O", 0.9638, 0.9996, 0.6474], ["Ga", 0.2639, 0.6285, 0.886], ["O", 0.5596, 0.3432, 0.7533], ["Ga", 0.6541, 0.979, 0.8779], ["O", 0.7618, 0.2446, 0.7647], ["Ga", 0.3822, 0.6314, 0.7297], ["O", 0.9505, 0.6679, 0.6973], ["O", 0.007, 0.1801, 0.851], ["Ga", 0.4996, 0.6651, 0.6636], ["Zr", 0.2891, 0.3709, 0.7735], ["O", 0.3863, 0.6703, 0.9592], ["O", 0.678, 0.8473, 0.9602], ["O", 0.9746, 0.2727, 0.9065], ["O", 0.3627, 0.2287, 0.6453], ["Ga", 0.0374, 0.1529, 0.8876], ["Ga", 0.3762, 0.8111, 0.8317], ["O", 0.2059, 0.5214, 0.706], ["Ga", 0.5229, 0.3651, 0.6686], ["O", 0.9258, 0.3001, 0.8089], ["Ga", 0.1568, 0.5029, 0.6672], ["O", 0.4162, 0.2039, 0.696], ["O", 0.0619, 0.9085, 0.7219], ["Zr", 0.6439, 0.471, 0.9315], ["O", 0.7269, 0.9618, 0.8086], ["O", 0.5269, 0.704, 0.7014], ["O", 0.9942, 0.9876, 0.9591], ["O", 0.2465, 0.1898, 0.7507], ["O", 0.335, 0.0219, 0.9125], ["O", 0.4554, 0.4377, 0.8013], ["Ga", 0.8419, 0.5103, 0.6734], ["O", 0.855, 0.6822, 0.6505], ["Ga", 0.3789, 0.8944, 0.7593], ["Ga", 0.5638, 0.6477, 0.8873], ["Zr", 0.0019, 0.625, 0.934], ["O", 0.0283, 0.5951, 0.8069], ["O", 0.648, 0.0162, 0.7011], ["O", 0.6826, 0.7452, 0.7483]]}, "definitions": "The barrier for holes is the channel's valence edge less the insulator's, and that for electrons is the insulator's conduction edge less the channel's. By our own rule, the glass's valence edge passes over one filled level for every 20 anions, which in oxides usually puts it 0.2 to 0.7 eV under the highest, and with nitrogen can put it further. Its conduction edge passes over up to as many empty levels that are spread over fewer than ten atoms.", "run_times": ["r²SCAN and HSE06 on the channel's crystal (4 atoms): 11 s on 16 vCPUs (Intel Xeon).", "melt, quench and vibrations of the glass with PET-MAD, 6 runs (117 atoms): 2,547 to 2,969 s each on 4 vCPUs (AMD EPYC).", "r²SCAN relaxation of the glass in the DFT code, 6 runs (117 atoms): 190 to 483 s each on 16 vCPUs (AMD EPYC, Intel Xeon).", "levels of the glass in the DFT code, once with HSE06 and twice with dielectric-dependent PBE0, 6 runs (117 atoms): 322 to 690 s each on 16 vCPUs (AMD EPYC, Intel Xeon).", "melt and quench of the insulator on the channel with PET-MAD, 10 runs (294 atoms): 1,564 to 2,361 s each on 16 vCPUs (AMD EPYC).", "r²SCAN relaxation of the stack in the DFT code, 10 runs (384 atoms): 300 to 1,093 s each on 16 vCPUs (AMD EPYC, Intel Xeon)."]}